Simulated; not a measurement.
{"formula": "Ag2Au6Sb", "space_group": "C2/m", "property": "Bader charges", "method": {"name": "r²SCAN, with Bader's analysis of the density", "program": "our DFT code", "known_error": "In our tests on over 100 crystals, our DFT code's and VASP's mean charges of an element differed by 0.01 e in the median, and by about 0.3 e at most, in perchlorates, where our DFT code's match a calculation with all the electrons."}, "notes": ["A Bader charge is not an oxidation state: in a salt it's usually smaller, and in an alloy it also counts how the atoms share the space.", "Our own script averages the atoms' charges, and gives any maximum of the density on a bond between two like atoms of a non-metal or metalloid to those atoms.", "Electrons between the atoms, as in an electride, count as an atom's unless the density has a maximum there.", "The values leave out spin–orbit coupling."], "structure": {"cell": {"a": 7.482, "b": 8.167, "c": 5.598, "beta": 99.83}, "sites": [["Ag", "4i", 0.3383, 0, 0.8373], ["Au", "4g", 0, 0.1707, 0], ["Au", "8j", 0.1657, 0.3329, 0.6698], ["Sb", "2c", 0, 0, 0.5]], "relaxed_in": "r²SCAN", "starting_structure": "a calculated one from the Alexandria database"}, "values": {"mean_charges_e": {"Ag": 0.27, "Au": -0.18, "Sb": 0.53}, "mean_basin_volumes_Å3": {"Ag": 16.5, "Au": 19.3, "Sb": 19.8}}, "ground_state": {"method": "r²SCAN", "program": "our DFT code", "energy_above_hull_meV_per_atom": 109, "magnetic_order": "none"}, "run_times": {"this_property": ["Our DFT code, r²SCAN single point with Bader charges (9 atoms, 540 k-points): 14 s on 16 vCPUs (AMD EPYC)."]}}